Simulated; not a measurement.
{"formula": "Li4Fe5Sb3O16", "space_group": "Cm", "property": "Mössbauer parameters", "of": {"nucleus": "121Sb"}, "method": {"name": "r²SCAN", "program": "dft", "known_error": "In our tests its isomer shifts missed 16 measured ones by 0.5 mm/s on average, and its quadrupole couplings missed 83 measured ones of various elements, three of them Sb's, by 10% in the median."}, "notes": ["The parameters are for atoms at rest. Velocities are for the γ ray of 37.13 keV. They are calculated without the U, on the structure and in the magnetic order that r²SCAN+U gave. The coupling is eQVzz, for the ground level's tabulated quadrupole moment Q of −543 mb (Stone, IAEA, INDC(NDS)-0833, 2021). A site's number counts its element's sites in the structure's order.", "The hyperfine field rests on the calculated magnetic order, leaves out its orbital and dipolar parts, and isn't given as a value. At Sb in Pd₂MnSb it was 15% too large (Phys. Rev. C 13, OSTI 7362589).", "The isomer shift is against InSb, from the density at the nucleus by a straight line that is fitted to the measured shifts of 16 sites. In our tests that line put InSb itself at +0.47 mm/s, and not at zero. How well it ranks similar crystals hasn't been tested.", "Spin–orbit coupling is left out, which can move the gradients at and beside Sb. In our tests it moved some heavy elements' by next to nothing, and Bi's in Bi₂Se₃ by over half.", "The gradients are those of the magnetic state, whose order, uneven filling of the orbitals or slight distortion can give a site a gradient or an asymmetry that the structure's symmetry forbids.", "The remaining notes are on the crystal's structure and ground state.", "In our tests on oxides, the gap in r²SCAN with a U missed measured ones by 0.5 eV on average, and was about as often too wide as too narrow.", "r²SCAN+U can choose the wrong magnetic order, or give one to a crystal that really has none."], "caution": "Some of these results are doubtful; see the notes after them.", "values": {"sites": {"Sb1": {"isomer_shift_mm_per_s": 6.99, "quadrupole_coupling_mm_per_s": -1.77, "Vzz_1e21_V_per_m2": 4.03, "asymmetry": 0.66, "Vzz_axis": "at 73° to its shortest bond (to O)", "contact_hyperfine_field_T": null}, "Sb2": {"isomer_shift_mm_per_s": 6.81, "quadrupole_coupling_mm_per_s": 6.49, "Vzz_1e21_V_per_m2": -14.8, "asymmetry": 0.67, "Vzz_axis": "towards a neighbouring O", "contact_hyperfine_field_T": null}}, "mean_isomer_shift_mm_per_s": 6.87}, "structure": {"cell": {"a": 10.542, "b": 6.045, "c": 9.683, "beta": 90.21}, "sites": [["Li", "2a", 0, 0, 0], ["Li", "2a", 0.0048, 0, 0.5102], ["Li", "2a", 0.331, 0, 0.6199], ["Li", "2a", 0.6659, 0, 0.1048], ["Fe", "2a", 0.1561, 0, 0.2855], ["Fe", "2a", 0.3139, 0, -0.0004], ["Fe", "2a", 0.6442, 0, 0.5154], ["Fe", "4b", 0.077, 0.2566, 0.7879], ["Sb", "2a", 0.8216, 0, 0.7892], ["Sb", "4b", 0.405, 0.2467, 0.2845], ["O", "2a", 0.156, 0, 0.9056], ["O", "2a", 0.3316, 0, 0.3998], ["O", "2a", 0.4764, 0, 0.164], ["O", "2a", 0.5125, 0, 0.6718], ["O", "2a", 0.6624, 0, 0.9025], ["O", "2a", 0.8295, 0, 0.3964], ["O", "2a", 0.9798, 0, 0.1796], ["O", "2a", 0.9889, 0, 0.694], ["O", "4b", 0.059, 0.2419, 0.3962], ["O", "4b", 0.2382, 0.2742, 0.6723], ["O", "4b", 0.2585, 0.2268, 0.1605], ["O", "4b", 0.4077, 0.2613, 0.905]], "relaxed_in": "r²SCAN+U (U = 2.5 eV on Fe)", "starting_structure": "a calculated one from the Materials Project"}, "ground_state": {"method": "r²SCAN+U", "program": "dft", "energy_above_hull_meV_per_atom": 62, "magnetic_order": "ferrimagnetic", "kind_of_order_is_decided_in_this_method": false}, "notes_on_the_results": {"notes": ["At Sb1 the calculation gives a contact hyperfine field of −21.7 T, counted as positive along the crystal's net spin moment.", "At Sb2 the calculation gives a contact hyperfine field of −14.0 T, counted as positive along the crystal's net spin moment.", "By Löwdin's projections, Sb1's valence shell holds 1.04 s and 1.82 p electrons, of which the p orbital along the axis of Vzz holds 0.60 electrons, and the two across it 0.61 each on average; Sb2's valence shell holds 1.03 s and 1.81 p electrons, of which the p orbital along the axis of Vzz holds 0.62 electrons, and the two across it 0.59 each on average. These counts move charge from anions to cations, so they compare only between sites with like neighbours, and to about 0.03 electron. In our tests an imbalance of under 0.2 electron followed the gradient poorly. In a few test crystals an s electron was worth about −19 mm/s of shift, and a p electron +1.", "By the DFT code in r²SCAN the crystal is a metal, with moments of up to 3.80 μB, so these values are of another state than the DFT code's in r²SCAN+U.", "The remaining notes are on the crystal's structure and ground state.", "The magnetic order is undecided, since the lowest states are too close to rank with confidence.", "The electrons with a U may settle in several states, and this is the lowest that a search found in this cell."]}, "run_times": {"this_property": ["r²SCAN single point, 3 runs (28 atoms, spin-polarised): from 51 s (36 k-points) to 6.3 min (320 k-points) on 16 vCPUs (Intel Xeon), summing to 13 min.", "r²SCAN single point with electric field gradients, 2 runs (28 atoms, spin-polarised): 2.4 min (180 k-points) and 4.4 min (360 k-points) on 16 vCPUs (Intel Xeon).", "Together these used 5.2 vCPU-hours."]}}